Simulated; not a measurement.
{"formula": "BaAgAl2", "space_group": "R-3m", "property": "plasma frequency and Fermi velocity", "method": {"name": "r²SCAN", "program": "The DFT code and BoltzTraP2 26.3.1", "known_error": "In our tests on 28 metals, its plasma frequencies missed the measured ones by 13% in the median and were mostly too high, most of all in the magnets Fe and FeSn, at 1.7 and 2.6 times the measured."}, "notes": ["BoltzTraP2 interpolated the bands from 517 irreducible k-points. The sums over the Fermi surface are at 300 K, without spin–orbit coupling. The plasma frequency is Drude's, unscreened. All electrons are taken to have one mean free path λ, which isn't calculated. Correlations that make electrons heavier are left out.", "These are the figures of the magnetic order that is given, and can change much with that order."], "caution": "The crystal's structure or ground state is in some doubt; see the notes after the results.", "structure": {"cell": {"a": 4.484, "c": 18.632}, "sites": [["Ba", "3a", 0, 0, 0], ["Ag", "3b", 0, 0, 0.5], ["Al", "6c", 0, 0, 0.1976]], "relaxed_in": "r²SCAN", "starting_structure": "a calculated one from the Alexandria database"}, "values": {"plasma_frequency_eV": 4.15, "rms_fermi_velocity_1e5_m_per_s": 6.42, "resistivity_times_mean_free_path_1e-16_ohm_m2": 20.4, "lowest_plasma_frequency_eV": 2.82, "highest_plasma_frequency_eV": 4.67, "resistivity_times_mean_free_path_along_best_axis_1e-16_ohm_m2": 17.0, "resistivity_times_mean_free_path_along_worst_axis_1e-16_ohm_m2": 34.3, "spin_polarisation_of_current_percent": -9}, "ground_state": {"method": "r²SCAN", "program": "dft", "energy_above_hull_meV_per_atom": 62, "magnetic_order": "ferromagnetic"}, "notes_on_the_results": {"notes": ["The plasma frequency is 4.67 eV in the ab plane and 2.82 along c, with a root mean square of 4.15.", "The resistivity times λ is 17.0 × 10⁻¹⁶ Ω m² in the ab plane and 34.3 along c, with a harmonic mean of 20.4.", "The mean plasma frequency is 2.80 eV for the majority spin and 3.06 eV for the minority spin, which add in squares. In these sums the two spins have 0.16 and 0.27 states per eV and atom, with root-mean-square velocities of 7.17 and 5.95 × 10⁵ m/s. With one relaxation time, the current's spin polarisation is 9%, in favour of the minority spin.", "The remaining notes are on the crystal's structure and ground state.", "DFT often gives a metal weak moments that the real one lacks, so this one's may not be real."]}, "run_times": {"this_property": ["r²SCAN single point with band energies, 5 runs (4 atoms, 2,646 k-points, spin-polarised): from 23 s (bands at 320 k-points) to 41 s (bands at 213 k-points) on 16 vCPUs (Intel Xeon), summing to 2.4 min.", "BoltzTraP2, band interpolation and Boltzmann transport, 3 runs (4 atoms, 8 bands): from 11 s (213 irreducible k-points) to 17 s (517 irreducible k-points) on 4 vCPUs (AMD EPYC), summing to 43 s.", "Together these used 40 vCPU-minutes."]}}